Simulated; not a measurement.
{"material": "C49-TiSi₂ on Ga₂AsP(110)", "family": "semiconductors under one contact", "design": {"semiconductor": "Ga2AsP", "face": "(110)", "contact": "C49-TiSi2"}, "name": "C49-TiSi₂ on Ga₂AsP(110)", "semiconductor": "Ga2AsP", "semiconductor_face": "(110)", "contact": "C49-TiSi2", "contact_structure": "C49", "contact_space_group": "Cmcm", "spin": "none, so any magnetic order is left out", "terminating_element": null, "segregated_element": null, "method": "Periodic cells of alternating semiconductor and contact, each with two interfaces and its own orientation of the contact, which takes the strain. The learned potential PET-MAD chose each cell's endings and arrangement. Our DFT code then relaxed all but the semiconductor's middle in r²SCAN (PAW, 480 eV). A barrier joins r²SCAN's Fermi level to the bulk's HSE06 band edges through the electrostatic potential in that middle, with spin–orbit coupling in the valence edge. It and the interface energy are means of the cell's two interfaces. The interface energy is against the bulk semiconductor and the strained contact, whose strain energy is the learned potential's, at the chemical potentials given, which are in the middle of any range that is left free, and against the pure element for any added atoms. That with no reservoir has each cell at the potentials that favour it least, of those that the two crystals allow with the difference between the two mixed elements held as given. A relaxation has settled once its forces are under 0.12 eV/Å and the next step promises under 0.03 eV, or once they are under 0.35 eV/Å and two steps have gained under 0.03 eV.", "check_against_measurements": {"summary": "The calculated electron barriers were compared with 84 published values, for cleanly laid metals and a few silicides on 16 semiconductors, and their difference between two semiconductors under one contact was 0.42 eV off (root mean square), or 0.38 eV without two partly finished cases. Diamond, SiC, GaN and ZnO were then set aside, as their barriers had been 0.6 to 1.2 eV off in separate checks of changing the contact, and on the other eleven it was 0.30 eV off, against 0.58 eV for predicting none, with barriers that were 0.16 eV too low on average, and nearly 0.4 eV on ZnS, ZnTe and CdTe. The difference between two contacts on one III–V crystal was worse than predicting none, and so was that between two nitrides or other such compounds on Si or Ge. On Ge, counting a later comparison, six of the seven contacts that were calculated under 0.35 eV measure 0.49 to 0.60. The ordered alloys, InAs, GaSb, AlSb, AlP, BP, BAs, BeTe, CdSe, the polar faces of CdS, compound contacts on any of these but Si and Ge, hole barriers, interface energies and the effect of changing the face are unchecked.", "properties": {"electron barrier": {"bar": "missed, with an error in a change of 0.42 eV, against a bar of 0.40 and 1.50 for predicting no change, once two partly finished cases are counted", "least_change_taken_as_resolved": "0.45 eV"}}, "failed": {"a barrier's change between two contacts on one III–V crystal": "an error in a change of 0.22 eV, against a bar of 0.40 and 0.17 for predicting no change", "a barrier's change between two nitrides or other such compounds on Si or Ge": "an error in a change of 0.36 eV, against a bar of 0.40 and 0.26 for predicting no change"}}, "notes": ["with one cell, the barrier is that of the arrangement found, and another search could give a different one", "arsenic's chemical potential is against its layers as r²SCAN relaxed them, which lie much further apart than in grey arsenic", "every interface is clean and at 0 K; the search lets the outer 3 to 4 Å of each crystal mix, which for a reactive metal can take up most or all of the contact, as that may be only 11 Å thick", "the search is short and can miss the lowest arrangement, and the barriers have no image lowering or band bending", "the k-mesh is shifted to leave out the zone's centre, so states at a band's very edge aren't sampled; a negative barrier means that the Fermi level lies in the band, and its size is rough", "VASP supplied the band edges' small steps from the k-mesh to the true extrema, and the spin–orbit shift", "the two mixed elements' chemical potentials differ as the energies of formation of GaAs and GaP do, or as nearly as the contact allows", "Ga₂AsP is an ordered crystal, which stands for the alloy with equal parts"], "caution": "Some of these results are doubtful; see the notes after them.", "electron_barrier_eV": 1.03, "hole_barrier_eV": 0.77, "hse06_band_gap_eV": 1.81, "interface_energy_J_per_m2": 0.91, "interface_energy_with_no_reservoir_J_per_m2": 1.61, "values_are": "means over the cells", "cells_without_a_result": 0, "barrier_standard_error_eV": 0.14, "barrier_standard_error_is": "from the 0.14 eV by which such a contact's cells usually scatter", "chemical_potentials_against_the_elements_eV": {"Ga": -0.44, "As": -0.44, "P": -0.59, "Ti": -0.83, "Si": -0.41}, "cells": [{"contact_face": "(021)", "contact_strains_percent": [5.1, 2.9], "area_angstrom2": 87.4, "formula": "As28Ga53P29Si48Ti31", "electron_barrier_eV": 1.03, "hole_barrier_eV": 0.77, "interface_energy_J_per_m2": 0.91, "rough_electron_barriers_at_the_semiconductors_upper_and_lower_faces_from_the_field_in_its_middle_eV": [1.1, 0.97], "k_mesh": [4, 4, 1], "largest_force_eV_per_angstrom": 0.077, "relaxation_settled": true, "thickest_mixed_layer_angstrom": 1.0, "contact_atoms": 79, "contact_atoms_over_3.6_angstrom_from_the_semiconductors": 47, "structure_from_the_learned_potential": {"lattice_angstrom": [[7.861, 5.561, 0.0], [-7.861, 5.561, 0.0], [-5.601, -1.641, 40.693]], "species": ["Ti", "Ti", "Ti", "Si", "Si", "Si", "Si", "Si", "Si", "Si", "Si", "Si", "Si", "Si", "Si", "Ti", "Ti", "Ti", "Ti", "Ti", "Ti", "Ga", "As", "As", "As", "As", "P", "P", "P", "P", "Ga", "Ga", "Ga", "Ga", "Ga", "Ga", "Ga", "Ga", "As", "As", "As", "As", "Ga", "P", "Ga", "P", "Ga", "P", "Ga", "P", "As", "Ga", "As", "Ga", "As", "Ga", "As", "Ga", "Ga", "P", "Ga", "P", "Ga", "P", "Ga", "P", "As", "Ga", "As", "Ga", "As", "Ga", "As", "Ga", "Ga", "P", "Ga", "P", "Ga", "P", "Ga", "P", "As", "Ga", "As", "Ga", "As", "Ga", "As", "Ga", "Ga", "P", "Ga", "P", "Ga", "P", "Ga", "P", "As", "As", "As", "As", "Ga", "Ga", "Ga", "Ga", "Ga", "Ga", "P", "Ga", "Ga", "P", "P", "P", "As", "Ga", "Ga", "As", "Ga", "Ga", "As", "As", "Ga", "P", "P", "P", "Ga", "Ga", "Ti", "P", "P", "Ga", "Ti", "Ti", "Ti", "Ti", "Ti", "Ti", "Si", "Si", "Si", "Si", "Si", "Si", "Si", "Si", "Si", "Si", "Si", "Si", "Ti", "Ti", "Ti", "Ti", "Ti", "Ti", "Si", "Si", "Si", "Si", "Si", "Si", "Si", "Si", "Si", "Si", "Si", "Si", "Ti", "Ti", "Ti", "Ti", "Ti", "Ti", "Si", "Si", "Si", "Si", "Si", "Si", "Si", "Si", "Si", "Si", "Si", "Si", "Ti", "Ti", "Ti"], "cartesian_positions_angstrom": [[0.183, 5.39, -15.565], [0.184, 1.647, -15.525], [0.196, 9.041, -15.508], [2.811, 5.385, -14.955], [2.811, 9.034, -14.918], [-5.079, 7.211, -14.923], [-1.863, 7.152, -14.542], [-1.853, 3.491, -14.528], [6.105, 5.435, -14.54], [0.458, 3.575, -13.79], [0.453, 10.908, -13.535], [0.253, 7.138, -13.512], [3.528, 3.528, -13.397], [3.68, 7.139, -13.422], [-4.322, 5.334, -13.328], [-1.587, 5.28, -12.802], [-1.607, 9.086, -12.923], [-1.631, 1.817, -12.58], [1.841, 5.418, -12.535], [1.775, 1.779, -12.474], [1.9, 8.786, -12.481], [-3.355, 7.259, -11.999], [4.533, 5.223, -11.935], [-3.517, 3.768, -11.644], [0.088, 3.647, -11.435], [0.052, 9.933, -11.336], [1.934, 7.131, -10.139], [-2.081, 6.905, -9.917], [-5.755, 6.912, -9.894], [5.926, 7.127, -9.855], [0.012, 5.733, -9.872], [-3.918, 5.394, -9.658], [3.93, 5.86, -9.663], [0.016, 0.305, -9.491], [1.922, 8.238, -7.921], [2.01, 2.743, -7.957], [-2.0, 8.309, -7.907], [-1.904, 2.794, -7.856], [0.051, 4.235, -7.913], [3.923, 4.216, -7.889], [-0.009, 9.705, -7.795], [-3.949, 4.055, -7.715], [-3.957, 5.628, -5.866], [1.961, 6.935, -5.916], [0.011, 0.05, -5.859], [-1.978, 6.949, -5.926], [0.004, 5.607, -5.897], [5.923, 6.959, -5.909], [3.946, 5.616, -5.891], [-5.903, 6.982, -5.936], [-3.93, 4.171, -3.931], [1.965, 8.293, -3.931], [0.0, 9.732, -3.931], [-1.965, 8.293, -3.931], [0.0, 4.171, -3.931], [-1.965, 2.732, -3.931], [3.93, 4.171, -3.931], [1.965, 2.732, -3.931], [-3.93, 5.61, -1.965], [1.965, 6.951, -1.965], [0.0, 0.049, -1.965], [-1.965, 6.951, -1.965], [0.0, 5.61, -1.965], [5.896, 6.951, -1.965], [3.93, 5.61, -1.965], [-5.896, 6.951, -1.965], [-3.93, 4.171, 0.0], [1.965, 8.293, 0.0], [0.0, 9.732, 0.0], [-1.965, 8.293, 0.0], [0.0, 4.171, 0.0], [-1.965, 2.732, 0.0], [3.93, 4.171, 0.0], [1.965, 2.732, 0.0], [-3.93, 5.61, 1.965], [1.965, 6.951, 1.965], [0.0, 0.049, 1.965], [-1.965, 6.951, 1.965], [0.0, 5.61, 1.965], [5.896, 6.951, 1.965], [3.93, 5.61, 1.965], [-5.896, 6.951, 1.965], [-3.93, 4.171, 3.931], [1.965, 8.293, 3.931], [0.0, 9.732, 3.931], [-1.965, 8.293, 3.931], [0.0, 4.171, 3.931], [-1.965, 2.732, 3.931], [3.93, 4.171, 3.931], [1.965, 2.732, 3.931], [-3.933, 5.613, 5.885], [1.961, 6.935, 5.876], [-0.006, 0.039, 5.906], [-1.967, 6.95, 5.901], [-0.008, 5.598, 5.907], [5.892, 6.945, 5.894], [3.93, 5.597, 5.903], [-5.904, 6.948, 5.894], [-3.936, 4.161, 7.833], [3.924, 4.158, 7.879], [-0.0, 9.733, 7.89], [-0.011, 4.171, 7.891], [1.955, 8.287, 7.82], [1.948, 2.732, 7.857], [-1.965, 2.727, 7.856], [-1.96, 8.298, 7.87], [-3.933, 5.62, 9.772], [3.921, 5.596, 9.851], [1.955, 6.936, 9.761], [-0.014, 5.584, 9.889], [-0.014, 11.142, 9.893], [5.889, 6.933, 9.817], [-5.92, 6.942, 9.818], [-1.966, 6.948, 9.839], [-3.91, 4.197, 11.735], [1.982, 8.314, 11.677], [1.905, 2.789, 11.728], [3.921, 4.168, 11.837], [-1.971, 8.299, 11.802], [-1.949, 2.707, 11.773], [0.013, 9.722, 11.904], [-0.057, 4.242, 11.98], [-3.961, 5.904, 13.509], [2.017, 6.784, 13.457], [5.933, 6.88, 13.744], [1.905, 1.632, 13.826], [3.96, 5.426, 14.007], [-0.017, 11.063, 14.015], [-0.049, 5.821, 14.052], [-2.053, 7.276, 14.039], [-4.092, 3.801, 14.902], [-0.676, 3.552, 15.023], [2.035, 3.525, 15.664], [2.128, 7.578, 15.749], [-5.787, 5.568, 15.779], [-2.524, 9.106, 15.904], [-2.449, 5.488, 15.975], [-2.596, 2.017, 16.027], [0.16, 9.329, 16.379], [0.271, 5.635, 16.533], [0.173, 1.812, 16.619], [3.493, 5.552, 16.653], [-4.316, 7.368, 16.75], [-4.451, 3.785, 17.119], [5.701, 5.545, 17.597], [-2.142, 7.391, 17.688], [-2.085, 3.736, 17.758], [1.009, 3.696, 18.033], [0.998, 7.466, 18.069], [-6.905, 5.516, 18.088], [3.637, 3.69, 18.69], [3.65, 7.388, 18.754], [-4.219, 5.631, 18.776], [-0.819, 9.28, 18.984], [-0.782, 5.573, 19.003], [-0.833, 1.833, 19.044], [1.813, 9.283, 19.655], [1.829, 5.575, 19.6], [1.806, 1.862, 19.628], [-2.844, 3.719, 20.018], [5.03, 5.539, 19.943], [-2.826, 7.443, 19.99], [-0.568, 3.715, 20.812], [7.28, 5.552, 20.815], [-0.557, 7.428, 20.8], [2.631, 3.714, 21.148], [-5.242, 5.582, 21.182], [2.634, 7.414, 21.168], [-2.599, 9.279, 21.813], [-2.592, 5.575, 21.801], [5.268, 7.408, 21.805], [0.814, 9.273, 22.079], [0.822, 5.561, 22.069], [0.809, 1.86, 22.08], [-4.41, 3.719, 22.697], [3.446, 5.563, 22.708], [-4.42, 7.432, 22.714], [-1.203, 3.712, 23.089], [6.639, 5.562, 23.098], [-1.212, 7.424, 23.076], [1.094, 3.713, 23.875], [-6.793, 5.572, 23.87], [1.062, 7.418, 23.883], [4.25, 3.708, 24.27], [-3.602, 5.578, 24.241], [4.257, 7.421, 24.238], [-0.99, 9.254, 24.906], [-0.943, 5.569, 24.864], [-0.964, 1.87, 24.899]]}, "structure_relaxed_in_r2scan": {"lattice_angstrom": [[7.861, 5.561, 0.0], [-7.861, 5.561, 0.0], [-5.571, -1.623, 40.733]], "species": ["Ti", "Ti", "Ti", "Si", "Si", "Si", "Si", "Si", "Si", "Si", "Si", "Si", "Si", "Si", "Si", "Ti", "Ti", "Ti", "Ti", "Ti", "Ti", "Ga", "As", "As", "As", "As", "P", "P", "P", "P", "Ga", "Ga", "Ga", "Ga", "Ga", "Ga", "Ga", "Ga", "As", "As", "As", "As", "Ga", "P", "Ga", "P", "Ga", "P", "Ga", "P", "As", "Ga", "As", "Ga", "As", "Ga", "As", "Ga", "Ga", "P", "Ga", "P", "Ga", "P", "Ga", "P", "As", "Ga", "As", "Ga", "As", "Ga", "As", "Ga", "Ga", "P", "Ga", "P", "Ga", "P", "Ga", "P", "As", "Ga", "As", "Ga", "As", "Ga", "As", "Ga", "Ga", "P", "Ga", "P", "Ga", "P", "Ga", "P", "As", "As", "As", "As", "Ga", "Ga", "Ga", "Ga", "Ga", "Ga", "P", "Ga", "Ga", "P", "P", "P", "As", "Ga", "Ga", "As", "Ga", "Ga", "As", "As", "Ga", "P", "P", "P", "Ga", "Ga", "Ti", "P", "P", "Ga", "Ti", "Ti", "Ti", "Ti", "Ti", "Ti", "Si", "Si", "Si", "Si", "Si", "Si", "Si", "Si", "Si", "Si", "Si", "Si", "Ti", "Ti", "Ti", "Ti", "Ti", "Ti", "Si", "Si", "Si", "Si", "Si", "Si", "Si", "Si", "Si", "Si", "Si", "Si", "Ti", "Ti", "Ti", "Ti", "Ti", "Ti", "Si", "Si", "Si", "Si", "Si", "Si", "Si", "Si", "Si", "Si", "Si", "Si", "Ti", "Ti", "Ti"], "cartesian_positions_angstrom": [[0.179, 5.36, -15.57], [0.167, 1.632, -15.55], [0.193, 9.047, -15.497], [2.825, 5.364, -14.963], [2.83, 9.042, -14.905], [-5.062, 7.21, -14.9], [-1.862, 7.151, -14.534], [-1.839, 3.46, -14.542], [6.118, 5.442, -14.547], [0.472, 3.536, -13.792], [0.479, 10.936, -13.556], [0.265, 7.118, -13.531], [3.566, 3.496, -13.392], [3.667, 7.119, -13.388], [-4.29, 5.357, -13.287], [-1.569, 5.244, -12.839], [-1.614, 9.098, -12.95], [-1.618, 1.767, -12.599], [1.847, 5.364, -12.581], [1.798, 1.79, -12.466], [1.919, 8.801, -12.473], [-3.289, 7.275, -11.969], [4.523, 5.236, -11.94], [-3.486, 3.758, -11.632], [0.083, 3.641, -11.423], [0.046, 9.976, -11.362], [1.907, 7.16, -10.126], [-2.106, 6.893, -9.878], [-5.774, 6.918, -9.864], [5.915, 7.13, -9.842], [-0.003, 5.72, -9.899], [-3.954, 5.4, -9.648], [3.897, 5.881, -9.673], [0.006, 0.326, -9.477], [1.901, 8.228, -7.913], [1.995, 2.744, -7.938], [-2.013, 8.313, -7.915], [-1.902, 2.801, -7.846], [0.046, 4.253, -7.903], [3.91, 4.228, -7.898], [-0.021, 9.706, -7.791], [-3.966, 4.044, -7.711], [-3.96, 5.631, -5.87], [1.955, 6.936, -5.904], [0.006, 0.055, -5.859], [-1.986, 6.962, -5.923], [-0.006, 5.616, -5.892], [5.92, 6.964, -5.902], [3.942, 5.622, -5.896], [-5.907, 6.984, -5.924], [-3.93, 4.171, -3.931], [1.965, 8.293, -3.931], [0.0, 9.732, -3.931], [-1.965, 8.293, -3.931], [0.0, 4.171, -3.931], [-1.965, 2.732, -3.931], [3.93, 4.171, -3.931], [1.965, 2.732, -3.931], [-3.93, 5.61, -1.965], [1.965, 6.951, -1.965], [0.0, 0.049, -1.965], [-1.965, 6.951, -1.965], [0.0, 5.61, -1.965], [5.896, 6.951, -1.965], [3.93, 5.61, -1.965], [-5.896, 6.951, -1.965], [-3.93, 4.171, 0.0], [1.965, 8.293, 0.0], [0.0, 9.732, 0.0], [-1.965, 8.293, 0.0], [0.0, 4.171, 0.0], [-1.965, 2.732, 0.0], [3.93, 4.171, 0.0], [1.965, 2.732, 0.0], [-3.93, 5.61, 1.965], [1.965, 6.951, 1.965], [0.0, 0.049, 1.965], [-1.965, 6.951, 1.965], [0.0, 5.61, 1.965], [5.896, 6.951, 1.965], [3.93, 5.61, 1.965], [-5.896, 6.951, 1.965], [-3.93, 4.171, 3.931], [1.965, 8.293, 3.931], [0.0, 9.732, 3.931], [-1.965, 8.293, 3.931], [0.0, 4.171, 3.931], [-1.965, 2.732, 3.931], [3.93, 4.171, 3.931], [1.965, 2.732, 3.931], [-3.931, 5.609, 5.891], [1.958, 6.941, 5.876], [-0.008, 0.039, 5.908], [-1.966, 6.948, 5.896], [-0.006, 5.6, 5.905], [5.89, 6.944, 5.888], [3.926, 5.601, 5.897], [-5.902, 6.942, 5.886], [-3.937, 4.155, 7.839], [3.92, 4.154, 7.849], [-0.008, 9.728, 7.883], [-0.009, 4.164, 7.874], [1.951, 8.285, 7.828], [1.949, 2.721, 7.846], [-1.965, 2.719, 7.854], [-1.968, 8.289, 7.864], [-3.936, 5.613, 9.785], [3.916, 5.598, 9.812], [1.955, 6.934, 9.765], [-0.014, 5.576, 9.87], [-0.016, 11.135, 9.888], [5.884, 6.931, 9.808], [-5.924, 6.929, 9.803], [-1.963, 6.935, 9.824], [-3.926, 4.206, 11.772], [1.984, 8.277, 11.708], [1.9, 2.776, 11.701], [3.916, 4.143, 11.745], [-1.975, 8.29, 11.776], [-1.971, 2.697, 11.77], [0.022, 9.709, 11.899], [-0.063, 4.23, 11.929], [-3.993, 5.933, 13.557], [2.029, 6.7, 13.483], [5.888, 6.84, 13.726], [1.883, 1.668, 13.828], [3.972, 5.29, 13.963], [-0.019, 11.095, 13.984], [-0.108, 5.81, 14.009], [-2.084, 7.302, 14.013], [-4.134, 3.752, 14.895], [-0.676, 3.548, 14.988], [2.005, 3.56, 15.663], [2.12, 7.596, 15.759], [-5.788, 5.551, 15.785], [-2.516, 9.131, 15.887], [-2.499, 5.478, 15.985], [-2.597, 2.035, 16.021], [0.16, 9.331, 16.368], [0.226, 5.639, 16.523], [0.171, 1.829, 16.606], [3.502, 5.595, 16.673], [-4.308, 7.396, 16.706], [-4.389, 3.784, 17.117], [5.692, 5.56, 17.602], [-2.168, 7.408, 17.698], [-2.035, 3.747, 17.756], [0.981, 3.721, 18.022], [0.957, 7.458, 18.059], [-6.909, 5.532, 18.074], [3.648, 3.718, 18.673], [3.634, 7.382, 18.775], [-4.221, 5.646, 18.777], [-0.824, 9.285, 18.993], [-0.794, 5.596, 19.028], [-0.828, 1.848, 19.037], [1.828, 9.284, 19.642], [1.843, 5.584, 19.6], [1.824, 1.873, 19.624], [-2.837, 3.726, 20.01], [5.061, 5.546, 19.945], [-2.804, 7.459, 19.994], [-0.573, 3.724, 20.824], [7.296, 5.559, 20.819], [-0.554, 7.446, 20.815], [2.629, 3.72, 21.147], [-5.247, 5.587, 21.191], [2.625, 7.416, 21.18], [-2.587, 9.288, 21.829], [-2.588, 5.585, 21.824], [5.28, 7.411, 21.811], [0.831, 9.289, 22.104], [0.829, 5.572, 22.094], [0.826, 1.876, 22.103], [-4.383, 3.722, 22.719], [3.468, 5.568, 22.722], [-4.395, 7.44, 22.739], [-1.176, 3.719, 23.109], [6.673, 5.572, 23.104], [-1.19, 7.438, 23.097], [1.112, 3.728, 23.897], [-6.784, 5.58, 23.91], [1.077, 7.418, 23.9], [4.261, 3.706, 24.309], [-3.588, 5.585, 24.284], [4.274, 7.425, 24.27], [-0.966, 9.272, 24.928], [-0.931, 5.58, 24.892], [-0.934, 1.872, 24.916]]}}], "notes_on_the_results": {"notes": ["in cell 1 the two interfaces together are rich in the semiconductor's anions, as the search could choose among a face's endings and add atoms; a real contact with fewer to draw on could have another barrier", "the search could add or remove atoms at the chemical potentials given, as if from a reservoir, and the interface energy includes what that gained; had the two crystals been their only source, with pure elements left over or the alloy's proportions shifted, the same cells would give 1.61 J/m², or less if those elements reacted in turn"]}, "run_times": ["structure search with the learned potential PET-MAD, 3 runs (189 to 272 atoms): 757 to 1,316 s each on 16 vCPUs (AMD EPYC).", "r²SCAN relaxation in our DFT code (189 atoms): 234 s on 16 vCPUs (AMD EPYC).", "r²SCAN single point in our DFT code (189 atoms): 473 s on 60 vCPUs (AMD EPYC)."]}